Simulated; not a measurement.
{"formula": "Sr2Co4GaSi3", "space_group": "P4mm", "property": "electric field gradients and quadrupole couplings", "method": {"name": "r²SCAN", "program": "dft", "known_error": "In our tests on 74 crystals, 83 quadrupole couplings of various elements lay typically 10% from the measured ones, and within 25% four times in five, though small ones can be far off."}, "notes": ["The gradients are for atoms at rest. Vzz is the tensor's principal value of largest size. A coupling is the size of eQVzz/h, for the isotope's tabulated quadrupole moment Q (Stone, IAEA, INDC(NDS)-0833, 2021). A site's number counts its element's sites in the structure's order.", "The remaining notes are on the crystal's structure and ground state.", "r²SCAN puts the magnetic metals Cr, Fe and Co too low in energy beside many of their compounds, so one that has been made can seem unstable, most of all where that element is among its competing phases."], "structure": {"cell": {"a": 3.949, "c": 10.806}, "sites": [["Sr", "1a", 0, 0, 0], ["Sr", "1b", 0.5, 0.5, 0.501], ["Co", "2c", 0.5, 0, 0.2433], ["Co", "2c", 0.5, 0, 0.7493], ["Ga", "1a", 0, 0, 0.3583], ["Si", "1a", 0, 0, 0.648], ["Si", "1b", 0.5, 0.5, 0.1515], ["Si", "1b", 0.5, 0.5, 0.8492]], "relaxed_in": "r²SCAN", "starting_structure": "a calculated one, made by putting other elements into a structure from the Materials Project or the Crystallography Open Database and relaxing it with the learned potential PET-OMat"}, "values": {"sites": {"Sr1": {"Vzz_1e21_V_per_m2": -5.72, "asymmetry": 0.0, "isotope": "87Sr", "quadrupole_coupling_size_MHz": 42.2, "highest_NQR_line_MHz": 7.03}, "Sr2": {"Vzz_1e21_V_per_m2": -5.49, "asymmetry": 0.0, "isotope": "87Sr", "quadrupole_coupling_size_MHz": 40.5, "highest_NQR_line_MHz": 6.75}, "Co1": {"Vzz_1e21_V_per_m2": 0.94, "asymmetry": 0.7, "isotope": "59Co", "quadrupole_coupling_size_MHz": 9.51, "highest_NQR_line_MHz": 1.93}, "Co2": {"Vzz_1e21_V_per_m2": -4.24, "asymmetry": 0.0, "isotope": "59Co", "quadrupole_coupling_size_MHz": 43.0, "highest_NQR_line_MHz": 9.22}, "Ga": {"Vzz_1e21_V_per_m2": 5.26, "asymmetry": 0.0, "Vzz_axis": "along c", "isotope": "69Ga", "quadrupole_coupling_size_MHz": 21.8, "highest_NQR_line_MHz": 10.9}, "Si1": {"Vzz_1e21_V_per_m2": 2.66, "asymmetry": 0.0}, "Si2": {"Vzz_1e21_V_per_m2": 4.54, "asymmetry": 0.0}, "Si3": {"Vzz_1e21_V_per_m2": 3.06, "asymmetry": 0.0}}}, "ground_state": {"method": "r²SCAN", "program": "dft", "energy_above_hull_meV_per_atom": 50, "magnetic_order": "none"}, "notes_on_the_results": {"notes": ["By Löwdin's projections, Ga's p orbital along the axis of Vzz holds 0.76 electrons, and the two across it 0.82 each on average. These counts move charge from anions to cations, so they compare only between sites with like neighbours, and to about 0.03 electron. In our tests an imbalance of under 0.2 electron followed the gradient poorly.", "At Sr1, Sr2, Co1, Co2, Si1, Si2 and Si3, a coarser mesh of k-points may change the gradient by up to a quarter, or by 0.04 × 10²¹ V/m² where it is small."]}, "run_times": {"this_property": ["r²SCAN single point with electric field gradients (10 atoms, 2,250 k-points): 26 s on 16 vCPUs (AMD EPYC).", "r²SCAN single point with electric field gradients (10 atoms, 1,024 k-points): 37 s on 4 vCPUs (AMD EPYC).", "r²SCAN single point (10 atoms, 486 k-points): 35 s on 4 vCPUs (AMD EPYC).", "Together these used 12 vCPU-minutes."]}}